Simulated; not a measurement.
{"formula": "Ga5P3Se2S", "space_group": "Pmm2", "property": "orbital make-up of the electronic states", "method": {"name": "r²SCAN, with Löwdin's projections of the states", "program": "our DFT code", "known_error": "In our tests on 61 crystals, our DFT code and VASP agreed within 0.05 eV on a centre and 1 point on a share nine times in ten, but another choice of orbitals often changes a share by 10 to 60% of itself, and typically moves a centre by 0.1 eV, or by 0.3 for an early metal's d and 0.7 for a metal's p."}, "notes": ["Our DFT code projects the states on free atoms' orbitals, made orthogonal by Löwdin's method, and our own script averages over energy, so counts and shares are approximate.", "A shell's centre is the mean energy of the middle 80% of its filled states, over all its element's atoms, and its marks are the means around their 10% and 90% points. Its count includes its share of the bonds, so a formally empty shell has one too.", "Energies are from the valence-band top, and states are counted down to −17 eV. A shell may have gaps between its marks, so its centre is a mean and needn't be a level. Weight in a distant band can pull a mark far out, and the centre too.", "The shares of the highest filled and the lowest empty state are means over any states that are degenerate with them. Those within 0.3 eV can differ, since a flatter band nearby can outweigh that state.", "The rest of the states lies in shells that aren't named, such as most elements' outer s, or in no orbital, as between the atoms.", "These states are calculated without spin–orbit coupling, which would split Se 4p.", "The remaining notes are on the crystal's structure and ground state.", "The gap in r²SCAN is typically 20 to 30% too narrow, by our tests."], "structure": {"cell": {"a": 3.85, "b": 11.437, "c": 5.493}, "sites": [["Ga", "1a", 0, 0, 0], ["Ga", "2g", 0, 0.3416, 0.0083], ["Ga", "2h", 0.5, 0.1653, 0.4971], ["P", "1c", 0.5, 0, 0.7511], ["P", "2g", 0, 0.1693, 0.2487], ["Se", "2h", 0.5, 0.3456, 0.7293], ["S", "1b", 0, 0.5, 0.2422]], "relaxed_in": "r²SCAN", "starting_structure": "a calculated one, made by putting other elements into a structure from the Materials Project or the Crystallography Open Database and relaxing it with the learned potential PET-OMat"}, "values": {"filled_shells": {"Ga 4s": {"electrons_per_atom": 1.0, "centre_eV": -7.35, "lower_mark_eV": -12.6, "upper_mark_eV": -4.0}, "Ga 4p": {"electrons_per_atom": 1.8, "centre_eV": null, "lower_mark_eV": null, "upper_mark_eV": -1.7}, "P 3p": {"electrons_per_atom": 3.7, "centre_eV": -3.29, "lower_mark_eV": -6.7, "upper_mark_eV": -1.2}, "Se 4p": {"electrons_per_atom": 4.4, "centre_eV": -2.9, "lower_mark_eV": -6.1, "upper_mark_eV": -1.0}, "S 3p": {"electrons_per_atom": 4.6, "centre_eV": -2.07, "lower_mark_eV": -5.3, "upper_mark_eV": -0.4}}, "shares_within_0.3_eV_of_the_valence_band_top_percent": {"S 3p": 79, "Se 4p": 14, "P 3p": 3, "Ga 4p": 2, "the rest": 2}, "shares_within_0.3_eV_of_the_conduction_band_bottom_percent": {"Ga 4s": 30, "Ga 4p": 26, "Se 4p": 9, "P 3p": 8, "S 3p": 3, "the rest": 24}, "shares_of_the_highest_filled_state_percent": {"S 3p": 79, "Se 4p": 17, "P 3p": 1, "Ga 4p": 1, "the rest": 1}, "shares_of_the_lowest_empty_state_percent": {"Ga 4s": 37, "Ga 4p": 23, "Se 4p": 10, "P 3p": 4, "S 3p": 3, "the rest": 23}}, "ground_state": {"method": "r²SCAN", "program": "our DFT code", "energy_above_hull_meV_per_atom": 5, "magnetic_order": "none"}, "notes_on_the_results": {"notes": ["Part of Ga 4p lies far down, among the s bands, which pull its lower mark down to −12.3 eV, and can pull its centre too, which comes out at −5.14 eV, so neither is given as a value."]}, "run_times": {"this_property": ["Our DFT code, r²SCAN single point with density of states (11 atoms, 105 k-points, 750-point k-mesh for the density of states): 31 s on 16 vCPUs (AMD EPYC)."]}}